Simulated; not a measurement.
{"formula": "Cu2AlBSe4", "space_group": "I-4", "property": "point defect", "of": {"defect": "Mg on Al's site"}, "method": {"name": "HSE06 supercell at one k-point, with the atoms held where r²SCAN left them after a search in PBEsol, and corrected for its size", "program": "VASP 6.6.1, with our DFT code for the band gap and the permittivities, and pydefect 0.10.1 for the correction"}, "notes": ["Charges from +1 to −1 were calculated, in a supercell of 48 atoms whose images lie 10.0 Å apart. There, at one mean-value k-point, away from Γ, VASP relaxed eight defect structures with PBEsol, and then, with r²SCAN, the best at each charge that the defect held. A relaxation stops, often at its first step in the second functional, once it is predicted to gain under 4 meV more in the first or 8 meV in the second, and that gain is counted. One that runs out of steps may have up to 50 meV left. The size correction (after Kumagai and Oba) uses a static permittivity of 9.5.", "Only the nearest neighbours are listed, so longer bonds may be left out.", "The remaining notes are on the crystal's structure and ground state.", "r²SCAN puts Cu's and Ag's filled d levels too high, so such a compound's gap is typically 0.6 to 1.1 eV too narrow, and can close."], "caution": "Some of these results are doubtful; see the notes after them.", "structure": {"cell": {"a": 5.424, "c": 10.442}, "sites": [["Cu", "2a", 0, 0, 0], ["Cu", "2c", 0, 0.5, 0.25], ["Al", "2b", 0, 0, 0.5], ["B", "2d", 0, 0.5, 0.75], ["Se", "8g", 0.222, 0.2754, 0.8645]], "relaxed_in": "r²SCAN", "starting_structure": "a calculated one from the Open Quantum Materials Database"}, "values": {"host_band_gap_eV": 2.64, "stable_charges": [0, -1], "transition_levels": [{"charges": "0/-1", "above_valence_band_eV": null, "below_conduction_band_eV": null}]}, "ground_state": {"method": "r²SCAN", "program": "our DFT code", "energy_above_hull_meV_per_atom": 35, "magnetic_order": "none"}, "notes_on_the_results": {"notes": ["VASP then ran HSE06 on three of the defect's structures and on the perfect cell, with the atoms held. Those are the states that were stable in r²SCAN or might become so, and the hybrid hasn't tested any other charge. The valence-band top is the perfect cell's highest level, moved by r²SCAN's step from its k-point to the true top, and the gap of 2.6 eV is HSE06's by our DFT code.", "A carrier that is widely spread in r²SCAN isn't shown to be localised in the hybrid. In so small a cell its exchange with itself and the size correction then make its level too deep, so that isn't settled. In our tests such acceptors came out 0.15 to 0.35 eV deeper than measured.", "As the Fermi level rises through the gap, the defect's charge goes from 0 to −1. (0/−1) isn't settled, and came out 0.29 eV above the valence-band top and 2.35 eV below the conduction-band bottom. No positive state was found to be stable in the gap (though the crossing (+1/0) lies only 0.17 eV inside the valence band).", "Counting from the valence-band top, the study from r²SCAN's energies, in the same gap, has (0/−1) shallow, about 0.099 eV from the valence-band top by a hydrogen-like model.", "At a charge of −1, it has 4 Se at 2.49 Å, where Al had 4 Se at 2.40 Å. At a charge of 0, with one unpaired electron and 43% of the atoms' spin on two Cu and three Se, it has 4 Se at 2.50 Å, where Al had 4 Se at 2.40 Å.", "HSE06 often makes so wide a gap too narrow, by a few tenths of an eV or, in the widest, by over 2 eV, so levels may lie further from one edge or both than is given, and one just inside the true gap may be missed."], "on_the_method": {"known_error": "Only two deep acceptors' levels were checked, which were 0.06 and 0.13 eV deeper than measured."}}, "run_times": {"this_property": ["Our DFT code, r²SCAN single point (8 atoms, 75 k-points): 7 s on 4 vCPUs (AMD EPYC).", "Our DFT code, HSE06 single point with band energies (8 atoms, 75 k-points, bands at 3 k-points): 53 s on 16 vCPUs (AMD EPYC).", "Our DFT code, r²SCAN single point with band energies (8 atoms, 128 k-points, bands at 4 k-points): 8 s on 4 vCPUs (AMD EPYC).", "Our DFT code, r²SCAN DFPT Γ-point phonons, permittivity and Born charges with their ground state (8 atoms, 5×5×5 k-mesh, further k-points of its own for the field's response): 35 s on 16 vCPUs (AMD EPYC).", "pydefect, finite-size charge corrections, 11 runs: 2 s each on 4 vCPUs (AMD EPYC), summing to 22 s.", "Its runs, timed or not, include those on the perfect crystal, and the semilocal search for the defect's structures."]}}